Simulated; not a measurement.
{"formula": "V6Ga2N", "space_group": "I4/mmm", "property": "Bader charges", "method": {"name": "r²SCAN, with Bader's analysis of the density", "program": "our DFT code", "known_error": "In our tests on over 100 crystals, our DFT code's and VASP's mean charges of an element differed by 0.01 e in the median, and by about 0.3 e at most, in perchlorates, where our DFT code's match a calculation with all the electrons."}, "notes": ["Sites are numbered by element in the order of the structure's list, and are given only where an element's atoms differ by 0.05 e or more.", "A Bader charge is not an oxidation state: in a salt it's usually smaller, and in an alloy it also counts how the atoms share the space.", "Our own script averages the atoms' charges, and gives any maximum of the density on a bond between two like atoms of a non-metal or metalloid to those atoms.", "Electrons between the atoms, as in an electride, count as an atom's unless the density has a maximum there.", "The remaining notes are on the crystal's structure and ground state.", "r²SCAN can give a metal moments that are too large, or that the real one lacks, and can choose the wrong order."], "structure": {"cell": {"a": 5.797, "c": 6.813}, "sites": [["V", "4e", 0, 0, 0.2848], ["V", "8h", 0.2485, 0.2485, 0], ["Ga", "4d", 0, 0.5, 0.25], ["N", "2a", 0, 0, 0]], "relaxed_in": "r²SCAN", "starting_structure": "a calculated one, made by putting other elements into a structure from the Materials Project or the Crystallography Open Database and relaxing it with the learned potential PET-OMat"}, "values": {"mean_charges_e": {"V": 0.62, "Ga": -0.94, "N": -1.81}, "charges_of_unlike_sites_e": {"V1": 0.49, "V2": 0.68}, "mean_basin_volumes_Å3": {"V": 11.6, "Ga": 17.5, "N": 9.9}}, "ground_state": {"method": "r²SCAN", "program": "our DFT code", "energy_above_hull_meV_per_atom": 12, "magnetic_order": "antiferromagnetic"}, "run_times": {"this_property": ["Our DFT code, r²SCAN single point with Bader charges (18 atoms, 360 k-points, spin-polarised): 53 s on 16 vCPUs (AMD EPYC)."]}}